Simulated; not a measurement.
{"formula": "Ag2BeSiSe4", "space_group": "I-4", "property": "surface energy and band edges", "of": {"face": "(1 0 3)", "terminations": ["half a plane of Se, with Si at 0.56 Å beneath it as cut", "half a plane of Se, with Ag at 0.18 Å beneath it as cut"]}, "method": {"name": "r²SCAN on a slab", "program": "dft"}, "notes": ["The cut leaves half of one plane on each side, and a face that ends in a whole plane can have very different values.", "The cut breaks 5.0 Ag–Se (2.65 to 2.67 Å), 2.5 Be–Se (2.24 Å) and 2.5 Si–Se (2.29 Å) bonds per nm², for the two new faces together.", "The slab's two sides differ, so its energy and stress are their means, and any pair of numbers is in the order of the terminations.", "The slab is bare and stoichiometric. A learned potential (PET-OMat) chose its cut.", "The remaining notes are on the crystal's structure and ground state.", "r²SCAN puts Cu's and Ag's filled d levels too high, so such a compound's gap is typically 0.6 to 1.1 eV too narrow, and can close."], "caution": "Some of these results are doubtful; see the notes after them.", "values": {"mean_surface_energy_J_per_m2": null, "ionisation_energy_eV": null, "electron_affinity_eV": null}, "structure": {"cell": {"a": 5.907, "c": 10.243}, "sites": [["Ag", "2a", 0, 0, 0], ["Ag", "2c", 0, 0.5, 0.25], ["Be", "2b", 0, 0, 0.5], ["Si", "2d", 0, 0.5, 0.75], ["Se", "8g", 0.1946, 0.2484, 0.6219]], "relaxed_in": "r²SCAN", "starting_structure": "a calculated one from the Alexandria database", "slab": {"atoms": 96, "thickness_A": 17.7, "surface_cell": {"a": 10.65, "b": 11.81, "gamma": 73.9}}}, "ground_state": {"method": "r²SCAN", "program": "dft", "energy_above_hull_meV_per_atom": 17, "magnetic_order": "none"}, "notes_on_the_results": {"notes": ["As cut, the slab has an electric field inside, from a polar cut or from charge that passes between its sides, and it wasn't relaxed. Another termination of this face needn't have one. Such a field tilts a slab's levels, and makes its energy depend on its thickness. So its figures are unreliable, and none is given as a value."], "on_the_method": {"known_error": "None applies, since it gives no value."}}, "run_times": {"this_property": ["The learned potential PET-OMat, first guess at the structure, which DFT may not use (8 atoms): 16 s on 4 vCPUs (AMD EPYC).", "The learned potential PET-OMat, screening and relaxations of candidate slabs, 4 runs (at most 128 atoms): from 64 s (1 face) to 10 min (14 faces) on 16 vCPUs (AMD EPYC), summing to 15 min.", "r²SCAN single point, 24 runs: from 27 s (48 atoms, 6 k-points, cell with vacuum) to 5.7 min (96 atoms, 30 k-points, cell with vacuum) on 16 vCPUs (AMD EPYC), summing to 39 min.", "r²SCAN single point, 7 runs: from 16 s (8 atoms, 96 k-points) to 29 s (16 atoms, 36 k-points) on 4 vCPUs (AMD EPYC), summing to 2.5 min.", "r²SCAN relaxation in a fixed cell, 4 runs (cell with vacuum): from 67 s (48 atoms, 6 k-points, 7 steps) to 2.0 min (80 atoms, 4 k-points, 9 steps) on 16 vCPUs (AMD EPYC), summing to 6.3 min.", "r²SCAN single point with band energies, 2 runs (cell with vacuum): 3.3 min (80 atoms, 6 k-points, bands at 14 k-points) and 4.3 min (64 atoms, 8 k-points, bands at 22 k-points) on 16 vCPUs (AMD EPYC).", "r²SCAN single point with band energies (8 atoms, 4×4×4 k-mesh, bands at 1 k-point): 10 s on 4 vCPUs (AMD EPYC).", "HSE06 single point with band energies (8 atoms, 4×4×4 k-mesh, bands at 2 k-points): 20 s on 16 vCPUs (AMD EPYC).", "HSE06 single point, 2 runs (48 atoms, cell with vacuum): 59 min (4 k-points) and 65 min (6 k-points) on 16 vCPUs (AMD EPYC).", "Together these used 51 vCPU-hours.", "These runs were for 7 cuts of its faces together."]}}